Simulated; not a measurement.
{"material": "amorphous SiO₂/largely crystalline HfO₂ with an oxide layer of 50% Cs and 50% Tl", "family": "dipole layers between amorphous silica and largely crystalline hafnia", "design": {"dopant": "Tl", "codopant": "Cs", "share": 50}, "added_cations_1e14_per_cm2": {"Cs": 3.63, "Tl": 3.63}, "method": "Learned potentials made this structure. NEP89 quenched the two films, and PET-MAD relaxed them, and then, with every mass set to 25 u, melted the middle of the stack at 5000 K, held it at 3200 K for 4.5 ps, cooled it to 1400 K in 9 ps and then to 100 K, and relaxed it. r²SCAN at 500 eV (PAW, Γ point, dipole correction) then relaxed it for up to 12 steps, towards 0.12 eV/Å. Atoms tagged 0 stayed where the potentials put them, and those tagged 2 moved as one body. The undoped stacks' and crystalline oxides' values were calculated beforehand in the DFT code, with the same PAW files. A threshold shift is the vacuum step of a blank, which is the same stack with a layer of HfO₂, less this stack's.", "check_against_measurements": "This method missed its check: for six elements, differences between mean shifts were 0.32 V off, where 0.25 was allowed and predicting no change gives 0.44. That supports a large change's direction, and not its size. The other quantities are unchecked. No measured shift was compared for Cs. No measured shift was compared for Tl.", "limits": "There is no silicon channel, gate metal or fixed charge, and the layer was put at the interface by hand. The potentials have no explicit long-range electrostatics. PET-MAD's energies favour large dipoles more than r²SCAN's do, so it probably exaggerates differences between layers. The slab's free faces can set its gap. The melt's height is fixed by an assumed volume for each oxide, which the added thickness mostly repeats.", "note": "This is one small glass. Its step scatters from glass to glass by 0.6 to 1.2 V, depending on the layer, so only the mean of many is a prediction. A state's shares are as the DFT code divides it among the atoms, and another division would give other shares.", "zero_of_the_shifts": "The blank only adds HfO₂ to HfO₂, which should shift nothing, yet its vacuum step lies 0.26 ± 0.05 V from that of the stack with no layer, for an unknown cause. So the zero of these shifts is unsure by about that much, and those from the blank were mostly more negative than the measured ones.", "threshold_shift_of_all_cells_V": {"mean": -1.722, "standard_error": 0.103, "cells": 122, "mean_from_the_stack_with_no_layer": -1.457}, "r2SCAN": {"vacuum_step_hafnia_less_silica_eV": -2.374, "slab_gap_eV": 2.634, "highest_filled_state_shares": {"O": 0.94, "Si": 0.05, "Hf": 0.0, "Tl": 0.0, "Cs": 0.01}, "lowest_empty_state_shares": {"O": 0.46, "Si": 0.0, "Hf": 0.54, "Tl": 0.0, "Cs": 0.0}, "threshold_shift_V": 0.597, "largest_force_left_eV_per_angstrom": 0.099, "dopants": {"Cs": {"effective_coordination_number": 7.05, "oxygen_bond_angstrom": 3.143, "share_of_its_oxygens_on_Si": 0.78, "share_of_its_oxygens_on_Hf": 0.48}, "Tl": {"effective_coordination_number": 2.69, "oxygen_bond_angstrom": 2.554, "share_of_its_oxygens_on_Si": 1.0, "share_of_its_oxygens_on_Hf": 0.15}}, "Si_O_Si_bridges": 39, "oxygens_on_one_Si": 18, "O_O_bonds": 0}, "structure_from_the_learned_potentials": {"cell_angstrom": [10.5, 10.5, 30.0], "elements": "O O Si O Si Si Si O O O O Si O O O O O O O Si O Si O Si O Si Si O O Si O Si O O O O O Si O O Si O Si Si O O Si O O O O Si Si O O O Si O Si O O O O O O O O Si O Si Si O O O O O Hf O O Hf Hf Hf O O Hf O O O O O Hf O O Hf Hf Hf Hf O O O O O Hf O Hf O O O Hf O O O O O O O Hf Hf Hf Hf Hf O Hf Hf O O O O O O Hf O O Hf O O O Hf O O Hf O O O Tl Tl O O O Cs O Cs Cs Tl Tl Cs", "tags": "101011100100100101101010100100100100001110111010000001001110011101100010112121111111211222211212121111211221211222221111112121111111211112211111111111111111", "positions_angstrom": [[3.49, 1.402, 9.929], [4.858, 1.587, 7.557], [5.081, 6.996, 9.472], [4.294, 5.002, 6.635], [0.737, 5.4, 14.118], [1.586, 8.342, 13.264], [1.579, 1.252, 17.488], [9.667, 4.363, 6.039], [8.791, 8.791, 8.183], [10.043, 5.914, 15.152], [9.619, 6.216, 7.703], [8.195, 3.984, 6.66], [4.554, 6.256, 10.751], [8.882, 0.385, 5.088], [7.023, 5.058, 6.304], [0.136, 3.371, 9.586], [2.601, 3.229, 5.823], [2.945, 8.711, 12.366], [8.191, 2.446, 10.425], [2.325, 1.642, 5.924], [1.809, 4.427, 14.739], [7.65, 1.052, 5.934], [4.384, 8.126, 14.485], [9.894, 7.629, 8.439], [8.14, 8.702, 11.373], [5.708, 5.776, 6.892], [1.197, 8.036, 6.163], [9.239, 6.756, 12.455], [0.794, 8.129, 7.761], [0.125, 5.529, 6.609], [6.004, 8.331, 9.798], [8.999, 10.402, 8.188], [2.305, 1.253, 7.527], [5.633, 9.055, 12.286], [0.942, 1.291, 5.182], [7.701, 0.554, 7.486], [5.988, 5.991, 8.479], [3.509, 1.893, 8.434], [9.334, 0.285, 9.709], [8.994, 0.836, 12.381], [4.313, 9.146, 13.219], [0.524, 9.231, 5.311], [8.417, 0.924, 10.938], [6.631, 9.191, 11.013], [1.736, 9.112, 14.657], [8.339, 3.732, 8.257], [3.602, 7.585, 18.661], [3.242, 3.494, 8.444], [4.696, 9.592, 7.0], [5.389, 7.23, 6.23], [7.774, 2.646, 5.881], [4.857, 0.524, 6.299], [4.173, 8.086, 6.908], [7.782, 4.833, 13.332], [3.883, 7.493, 8.401], [3.593, 0.827, 5.315], [9.089, 3.596, 9.709], [2.654, 0.884, 16.335], [9.581, 8.008, 11.518], [1.544, 5.079, 7.269], [6.196, 0.616, 5.4], [10.397, 4.565, 12.911], [1.479, 6.713, 13.438], [10.114, 7.531, 10.045], [0.556, 6.672, 5.542], [8.712, 4.852, 10.739], [0.292, 8.785, 12.308], [10.387, 0.167, 5.668], [2.803, 8.039, 6.047], [2.924, 4.26, 7.038], [8.992, 5.174, 12.292], [10.269, 0.291, 7.278], [5.061, 2.764, 21.508], [8.477, 0.987, 22.128], [6.137, 4.471, 23.088], [5.436, 0.688, 19.316], [1.862, 6.218, 24.065], [0.76, 4.396, 20.657], [5.237, 7.558, 18.669], [1.462, 6.295, 20.368], [6.693, 6.054, 18.403], [3.626, 9.631, 15.838], [5.462, 4.606, 19.033], [8.507, 7.898, 22.108], [9.547, 0.969, 23.843], [7.48, 2.672, 20.404], [3.078, 8.345, 17.357], [6.135, 0.971, 23.096], [8.333, 2.719, 24.19], [3.192, 7.969, 24.026], [7.025, 6.223, 22.47], [6.71, 2.517, 17.439], [9.847, 2.585, 19.406], [1.862, 9.715, 24.069], [4.122, 8.006, 22.181], [7.026, 2.72, 22.47], [1.464, 2.476, 20.336], [8.331, 6.213, 24.185], [7.618, 6.09, 20.419], [9.974, 9.594, 19.576], [0.41, 0.916, 20.999], [0.641, 7.987, 20.943], [9.549, 4.469, 23.83], [1.587, 10.456, 18.481], [8.268, 5.046, 15.265], [3.188, 0.967, 24.016], [0.111, 2.711, 23.127], [4.144, 0.054, 13.988], [7.026, 9.721, 22.473], [8.559, 4.403, 22.084], [2.621, 6.117, 22.12], [8.331, 9.715, 24.196], [0.11, 6.216, 23.129], [0.109, 9.715, 23.138], [6.135, 7.971, 23.097], [0.822, 4.464, 24.903], [4.183, 4.487, 22.29], [4.09, 0.931, 22.126], [8.752, 2.492, 17.482], [9.18, 4.492, 20.077], [5.881, 2.638, 19.156], [2.909, 0.999, 20.528], [9.548, 7.969, 23.839], [9.003, 7.926, 20.104], [3.19, 4.471, 24.015], [3.155, 8.256, 20.146], [5.47, 9.861, 16.735], [2.614, 9.656, 22.237], [8.702, 3.213, 15.654], [7.547, 9.681, 20.5], [6.466, 9.774, 18.402], [5.07, 9.708, 21.702], [0.822, 0.969, 24.912], [8.999, 0.753, 20.139], [8.366, 4.462, 18.262], [2.033, 2.562, 18.418], [10.067, 6.261, 19.477], [1.861, 2.716, 24.063], [0.821, 7.963, 24.91], [7.788, 7.968, 18.465], [1.522, 9.792, 20.33], [5.055, 6.23, 21.657], [8.134, 0.569, 18.245], [2.605, 2.957, 22.14], [1.93, 3.966, 10.828], [2.018, 9.947, 9.982], [0.065, 1.547, 16.942], [6.936, 5.894, 16.434], [2.749, 6.175, 18.845], [10.164, 8.717, 16.577], [6.885, 0.267, 10.722], [0.935, 1.596, 13.787], [6.898, 1.043, 14.353], [3.37, 4.29, 16.526], [4.298, 5.862, 13.209], [5.583, 3.488, 10.673]]}, "structure_after_r2SCAN": {"cell_angstrom": [10.5, 10.5, 30.0], "elements": "O O Si O Si Si Si O O O O Si O O O O O O O Si O Si O Si O Si Si O O Si O Si O O O O O Si O O Si O Si Si O O Si O O O O Si Si O O O Si O Si O O O O O O O O Si O Si Si O O O O O Hf O O Hf Hf Hf O O Hf O O O O O Hf O O Hf Hf Hf Hf O O O O O Hf O Hf O O O Hf O O O O O O O Hf Hf Hf Hf Hf O Hf Hf O O O O O O Hf O O Hf O O O Hf O O Hf O O O Tl Tl O O O Cs O Cs Cs Tl Tl Cs", "tags": "101011100100100101101010100100100100001110111010000001001110011101100010112121111111211222211212121111211221211222221111112121111111211112211111111111111111", "positions_angstrom": [[3.486, 1.382, 9.922], [4.858, 1.587, 7.557], [5.081, 6.991, 9.455], [4.294, 5.002, 6.635], [0.635, 5.179, 14.051], [1.495, 8.105, 13.17], [1.399, 0.835, 17.275], [9.667, 4.363, 6.039], [8.791, 8.791, 8.183], [9.921, 5.624, 15.096], [9.619, 6.216, 7.703], [8.195, 3.984, 6.66], [4.596, 6.278, 10.767], [8.882, 0.385, 5.088], [7.023, 5.058, 6.304], [0.136, 3.28, 9.569], [2.601, 3.229, 5.823], [2.816, 8.486, 12.236], [8.2, 2.414, 10.442], [2.325, 1.642, 5.924], [1.704, 4.184, 14.643], [7.65, 1.052, 5.934], [4.308, 7.856, 14.273], [9.894, 7.629, 8.439], [8.07, 8.634, 11.339], [5.708, 5.776, 6.892], [1.197, 8.036, 6.163], [9.106, 6.653, 12.432], [0.794, 8.129, 7.761], [0.125, 5.529, 6.609], [6.0, 8.337, 9.692], [8.999, 10.402, 8.188], [2.305, 1.253, 7.527], [5.537, 9.0, 12.16], [0.942, 1.291, 5.182], [7.701, 0.554, 7.486], [5.988, 5.991, 8.479], [3.509, 1.893, 8.434], [9.335, 0.266, 9.716], [8.893, 0.729, 12.396], [4.198, 8.931, 13.055], [0.524, 9.231, 5.311], [8.386, 0.878, 10.93], [6.588, 9.162, 10.934], [1.647, 8.819, 14.593], [8.339, 3.732, 8.257], [3.409, 7.085, 18.403], [3.242, 3.494, 8.444], [4.696, 9.592, 7.0], [5.389, 7.23, 6.23], [7.774, 2.646, 5.881], [4.857, 0.524, 6.299], [4.173, 8.086, 6.908], [7.687, 4.632, 13.208], [3.883, 7.493, 8.401], [3.593, 0.827, 5.315], [9.094, 3.541, 9.683], [2.557, 0.554, 16.19], [9.483, 7.904, 11.497], [1.544, 5.079, 7.269], [6.196, 0.616, 5.4], [10.296, 4.411, 12.814], [1.367, 6.486, 13.355], [10.081, 7.473, 10.043], [0.556, 6.672, 5.542], [8.699, 4.827, 10.649], [0.186, 8.648, 12.319], [10.387, 0.167, 5.668], [2.803, 8.039, 6.047], [2.924, 4.26, 7.038], [8.911, 5.07, 12.217], [10.269, 0.291, 7.278], [4.85, 2.234, 21.249], [8.265, 0.46, 21.87], [5.927, 3.935, 22.823], [5.268, 0.181, 19.119], [1.652, 5.682, 23.799], [0.562, 3.9, 20.433], [5.04, 7.043, 18.452], [1.275, 5.792, 20.081], [6.486, 5.56, 18.183], [3.468, 9.278, 15.682], [5.267, 4.104, 18.833], [8.296, 7.376, 21.85], [9.338, 0.433, 23.577], [7.277, 2.148, 20.15], [2.923, 7.928, 17.144], [5.926, 0.435, 22.83], [8.124, 2.183, 23.924], [2.982, 7.433, 23.761], [6.815, 5.688, 22.204], [6.546, 2.036, 17.212], [9.658, 2.078, 19.178], [1.653, 9.179, 23.803], [3.91, 7.467, 21.924], [6.816, 2.184, 22.205], [1.235, 1.961, 20.127], [8.121, 5.677, 23.92], [7.44, 5.572, 20.178], [9.781, 9.077, 19.314], [0.194, 0.381, 20.778], [0.44, 7.465, 20.701], [9.339, 3.933, 23.564], [1.344, 10.016, 18.23], [8.165, 4.695, 15.136], [2.978, 0.431, 23.75], [-0.099, 2.175, 22.861], [3.954, -0.203, 13.873], [6.816, 9.185, 22.208], [8.352, 3.867, 21.824], [2.416, 5.603, 21.858], [8.121, 9.179, 23.93], [-0.1, 5.681, 22.864], [-0.1, 9.179, 22.872], [5.925, 7.435, 22.831], [0.613, 3.928, 24.637], [3.982, 3.956, 22.03], [3.882, 0.386, 21.853], [8.583, 2.04, 17.224], [9.006, 3.992, 19.828], [5.673, 2.129, 18.907], [2.688, 0.469, 20.272], [9.338, 7.433, 23.573], [8.822, 7.408, 19.844], [2.98, 3.935, 23.749], [2.934, 7.72, 19.891], [5.342, 9.444, 16.525], [2.408, 9.122, 21.974], [8.575, 2.841, 15.433], [7.362, 9.161, 20.25], [6.296, 9.279, 18.179], [4.864, 9.161, 21.433], [0.612, 0.433, 24.646], [8.803, 0.242, 19.88], [8.207, 3.987, 18.011], [1.829, 2.125, 18.238], [9.887, 5.75, 19.215], [1.651, 2.18, 23.797], [0.611, 7.428, 24.644], [7.598, 7.452, 18.226], [1.31, 9.281, 20.058], [4.855, 5.694, 21.398], [7.958, 0.07, 17.99], [2.397, 2.418, 21.891], [1.913, 4.009, 10.756], [1.983, 9.921, 9.855], [-0.095, 1.128, 16.687], [6.702, 5.425, 16.224], [2.562, 5.672, 18.551], [9.749, 8.537, 16.166], [6.856, 0.238, 10.672], [0.906, 1.362, 13.555], [6.564, 1.015, 14.11], [3.206, 3.688, 16.36], [4.322, 5.639, 13.168], [5.613, 3.482, 10.525]]}, "run_times": ["melt and quench of 2 cells with the learned potential PET-MAD, 64 runs (156 atoms): 1,880 to 4,487 s each on 4 vCPUs (AMD EPYC, Intel Xeon).", "r²SCAN relaxation, 124 runs (156 atoms): 123 to 1,184 s each on 16 vCPUs (AMD EPYC, Intel Xeon).", "HSE06 single point, 4 runs (156 atoms): 455 to 1,571 s each on 16 vCPUs (AMD EPYC, Intel Xeon)."]}